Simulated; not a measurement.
{"formula": "Ba5(AsO4)2(SO4)S", "space_group": "Pm", "property": "refractive index and optical absorption", "method": {"name": "r²SCAN by independent particles, moved to HSE06's gap, without excitons, local fields, phonons or spin–orbit coupling", "program": "dft", "known_error": "In our tests on 54 crystals with direct gaps over 1.2 eV, it missed the refractive index measured below the gap by 3% on average, while Abbe numbers were about a quarter too high, and absorption near the edge was often only half the measured."}, "notes": ["The onsets share the error of HSE06's gap. In our tests on 150 semiconductors to which it gave 1 to 4 eV, HSE06 missed the measured gap by 0.3 eV on average, and was up to about 1 eV too narrow in ionic ones.", "The remaining notes are on the crystal's structure and ground state.", "The gap in r²SCAN is typically 20 to 30% too narrow, by our tests."], "values": {"refractive_index_at_long_wavelengths": 1.8, "electronic_permittivity": 3.24, "refractive_index_at_589_nm": 1.83, "refractive_index_at_589_nm_by_polarisation": {"at 8° from a": 1.82, "nearly perpendicular to the ab plane": 1.82, "along b": 1.84}, "birefringence_at_long_wavelengths": 0.017, "birefringence_at_589_nm": 0.02, "abbe_number": 39, "onset_of_direct_absorption_at_1_per_μm_eV": 4.57, "onset_above_band_gap_eV": 0.73, "onset_of_direct_absorption_at_10_per_μm_eV": 5.28, "direct_absorption_at_589_nm_per_μm": 0, "efficiency_of_an_ideal_solar_cell_0.5_μm_thick_by_direct_absorption_percent": 0.0}, "structure": {"cell": {"a": 10.541, "b": 7.735, "c": 10.565, "beta": 119.77}, "sites": [["Ba", "1a", 0, 0, 0], ["Ba", "1a", 0.2151, 0, 0.4712], ["Ba", "1a", 0.463, 0, 0.2425], ["Ba", "1b", 0.2358, 0.5, 0.0109], ["Ba", "1b", 0.462, 0.5, 0.4745], ["Ba", "1b", 0.9797, 0.5, 0.2204], ["Ba", "2c", 0.5622, 0.252, 0.9148], ["Ba", "2c", 0.892, 0.2477, 0.5729], ["As", "1a", 0.2636, 0, 0.8573], ["As", "1a", 0.8141, 0, 0.201], ["As", "1b", 0.6473, 0.5, 0.2804], ["As", "1b", 0.8492, 0.5, 0.8233], ["S", "1a", 0.6066, 0, 0.6574], ["S", "1b", 0.1924, 0.5, 0.6194], ["S", "2c", 0.2289, 0.25, 0.2476], ["O", "1a", 0.0802, 0, 0.7445], ["O", "1a", 0.3555, 0, 0.7626], ["O", "1a", 0.6288, 0, 0.1183], ["O", "1a", 0.6953, 0, 0.8196], ["O", "1a", 0.7046, 0, 0.5936], ["O", "1a", 0.8978, 0, 0.386], ["O", "1b", 0.118, 0.5, 0.7082], ["O", "1b", 0.3539, 0.5, 0.7161], ["O", "1b", 0.5705, 0.5, 0.0964], ["O", "1b", 0.7383, 0.5, 0.8968], ["O", "1b", 0.7522, 0.5, 0.6382], ["O", "1b", 0.8333, 0.5, 0.3671], ["O", "2c", 0.1464, 0.3433, 0.5269], ["O", "2c", 0.3193, 0.1779, 0.9646], ["O", "2c", 0.5135, 0.1567, 0.6105], ["O", "2c", 0.5981, 0.3218, 0.3386], ["O", "2c", 0.8579, 0.1772, 0.137], ["O", "2c", 0.9577, 0.3229, 0.8715]], "relaxed_in": "r²SCAN", "starting_structure": "a calculated one from the Materials Project"}, "ground_state": {"method": "r²SCAN", "program": "dft", "energy_above_hull_meV_per_atom": 16, "magnetic_order": "none"}, "notes_on_the_results": {"notes": ["Every transition is moved up by 0.72 eV, which makes the least direct gap 3.84 eV, as in HSE06. That is also its band gap.", "The transition across r²SCAN's least direct gap, at Γ, is weak: its Kane energy 2|p|²/m is 0.16 eV, as a mean over polarisations. The first transition at that point whose mean Kane energy is 1 eV or more lies 1.46 eV higher.", "Direct absorption that is under 1 per μm, but can still matter in a thick piece, begins at the least direct gap of 3.84 eV.", "Some polarisation reaches 1 per μm at 4.41 eV, and at 4.68 eV all of them do, a spread of 0.27 eV. The first polarisation lies at 14° from a and the last along b, 90° apart.", "Up to 11 eV, the mean ε₂, smoothed by 0.1 eV, has peaks of 1.0 at 5.4 eV, 4.5 at 8.0 eV and 3.8 at 10.7 eV."]}, "run_times": {"this_property": ["HSE06 single point with band energies (42 atoms, 9 k-points, bands at 3 k-points): 47 s on 16 vCPUs (AMD EPYC).", "r²SCAN single point with independent-particle optics (42 atoms, 24 k-points, 12-point k-mesh for the optics, 362 bands, k·p interpolation between the k-points): 76 s on 16 vCPUs (AMD EPYC).", "r²SCAN single point with independent-particle optics (42 atoms, 24 k-points, 1 k-point for the optics, 122 empty bands): 47 s on 16 vCPUs (AMD EPYC).", "Together these used 45 vCPU-minutes."]}}